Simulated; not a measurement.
{"formula": "CdSc2S4", "space_group": "Fd-3m", "property": "relaxed structure and ground state", "method": {"name": "SCAN", "program": "VASP 6.6.1", "in_general": "The crystal is relaxed with density functional theory in VASP, a plane-wave PAW code, using SCAN, a meta-GGA functional, with spin. DFT starts from a learned potential's guess (PET-MAD or PET-OMat) where that lies near the starting structure, and from the starting structure too where the guess goes far. A few collinear magnetic orders are tried wherever a moment survives, and the relaxation keeps the starting symmetry unless such an order lowers it. All this is at 0 K, for perfectly ordered crystals, without zero-point energy, spin–orbit coupling, a Hubbard U or long-range dispersion forces. VASP gives the energies, forces and stresses, and our own optimiser moves the atoms and the cell, with the stress corrected for the finite cutoff."}, "structure": {"origin_choice": 2, "cell": {"a": 10.751}, "sites": [["Cd", "8a", 0.125, 0.125, 0.125], ["Sc", "16d", 0.5, 0.5, 0.5], ["S", "32e", 0.2601, 0.2601, 0.2601]], "relaxed_in": "SCAN", "starting_structure": "a calculated one from the Materials Project", "before_relaxation": {"space_group": "Fd-3m", "origin_choice": 2, "cell": {"a": 10.79}, "sites": [["Cd", "8a", 0.125, 0.125, 0.125], ["Sc", "16d", 0.5, 0.5, 0.5], ["S", "32e", 0.2603, 0.2603, 0.2603]]}}, "values": {"volume_Å3_per_atom": 22.19, "density_g_per_cm3": 3.53, "formation_energy_eV_per_atom": -1.824, "band_gap_eV": 1.33, "least_direct_gap_eV": 1.33, "magnetic_order": "none"}, "notes_on_the_results": {"notes": ["Relaxed CdSc₂S₄: space group Fd-3m, 14 atoms in the primitive cell, 22.19 Å³ per atom, 3.53 g/cm³", "Neighbours: Cd has 4 S at 2.52 Å [CdS₄ tetrahedron]. Sc has 6 S at 2.58 Å [ScS₆ octahedron, angles 85 to 95°]. S has 1 Cd at 2.52 Å and 3 Sc at 2.58 Å. The shortest Sc–Sc distance is 3.80 Å.", "Formation energy: −1.824 eV per atom, from hcp Cd (space group P6_3/mmc), hcp Sc (space group P6_3/mmc, ferromagnetic in SCAN, unlike the real metal) and orthorhombic S₈ (space group Fddd).", "Magnetism: no moments survive from a start with parallel spins.", "Band gap (SCAN): 1.33 eV, direct, at Γ."]}, "run_times": {"this_calculation": ["VASP, SCAN single point, 2 runs (14 atoms): 2.2 min (16 k-points, spin-polarised, light settings) and 3.3 min (4×4×4 k-mesh) on 4 vCPUs (Intel Xeon).", "The learned potential PET-OMat, finite-difference Hessian to precondition DFT's relaxation (14 atoms): 13 s on 4 vCPUs (Intel Xeon).", "VASP, SCAN relaxation (14 atoms, 16 k-points, 3 steps): 6.6 min on 16 vCPUs (AMD EPYC).", "VASP, SCAN single point with band energies (14 atoms, 3×3×3 k-mesh, bands at 22 k-points): 7.5 min on 4 vCPUs (Intel Xeon).", "Together these used 2.6 vCPU-hours."]}}